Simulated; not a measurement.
{"formula": "UPt2", "space_group": "Cmcm", "property": "altermagnetism and spin splitting", "method": {"name": "r²SCAN", "program": "dft", "known_error": "Its classing of a given order agreed with a second analysis for all 137 antiferromagnets in our tests, so it is as sure as the calculated order and structure."}, "notes": ["In the calculated order, spins are opposed in half of the U–U pairs at 3.87 Å and in all at 4.14 Å. The real crystal's pattern can be another.", "The values leave out spin–orbit coupling.", "The remaining notes are on the crystal's structure and ground state.", "A real form can lie above another if it is made at high pressure or temperature. DFT can also misrank two forms, as r²SCAN puts rutile above anatase, and hcp Co above bcc.", "A partly filled 5f shell has several states in r²SCAN, and a calculation can end in one that is up to 0.1 eV per atom above the lowest, with another gap and another ranking of the magnetic orders. In our tests, r²SCAN's volumes for metals with moments on uranium ran from 4% too small to 7% too large.", "The moments on uranium are the spins alone, without the orbital moment, which opposes the spin and is usually as large or larger. The real moments on uranium, and their order, may be quite different, and in many such metals they vanish.", "DFT can miss strong correlation in the 5f bands of uranium, so the real states at the Fermi level may be quite different.", "r²SCAN can give a metal moments that are too large, or that the real one lacks, and can choose the wrong order."], "caution": "The crystal's structure or ground state is in some doubt; see the notes after the results.", "structure": {"cell": {"a": 4.14, "b": 10.014, "c": 5.697}, "sites": [["U", "4c", 0, 0.3296, 0.25], ["Pt", "4a", 0, 0, 0], ["Pt", "4c", 0, 0.6341, 0.25]], "relaxed_in": "r²SCAN", "starting_structure": "a measured one from the Crystallography Open Database"}, "values": {"is_altermagnet": false, "largest_spin_moment_within_a_sphere_μB": 1.9}, "ground_state": {"method": "r²SCAN", "program": "dft", "energy_above_hull_meV_per_atom": 45, "magnetic_order": "antiferromagnetic"}, "notes_on_the_results": {"notes": ["It isn't an altermagnet, since a translation takes one spin's atoms to the other's, which makes the two spins' bands the same at every k-point. None of the orders that were searched is one.", "The remaining notes are on the crystal's structure and ground state.", "Its volume ends 6% larger than in the measured structure from which it began, which is beyond the usual error.", "The crystal lies 45 meV per atom above another structure of this formula, one built by analogy with a form of ThPt₂, in space group I4/mmm.", "Spin–orbit coupling takes the ground state's density of states at the Fermi level from 0.61 to 0.87 per eV per atom. So large a change may come from a sharp peak, and is then unreliable."]}}